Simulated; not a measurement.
{"formula": "LiTlSrCl4", "space_group": "P2_1/m", "property": "band gap", "method": {"name": "HSE06, without phonons or spin–orbit coupling, but for the values that name the coupling", "program": "dft", "known_error": "In our tests on ten halides of Tl or Pb, HSE06 without spin–orbit coupling missed the measured gap by 0.3 eV on average, either way."}, "notes": ["HSE06's band edges were sought on its k-mesh, at points where the ground state's bands lie at or near their edges, and where its own levels pointed to a narrower gap. So a place that symmetry doesn't fix is usually taken from those bands, and is only rough.", "The change that spin–orbit coupling makes to the gap is from HSE06 made self-consistent with it.", "In our tests on five halides of Tl or Pb, HSE06's gap with the coupling was 0.4 to 1.0 eV narrower than the measured one.", "Coordinates of k are in the reciprocal axes of the conventional cell."], "structure": {"cell": {"a": 6.744, "b": 6.728, "c": 8.623, "beta": 109.21}, "sites": [["Li", "2e", 0.2173, 0.25, 0.3014], ["Tl", "2e", 0.7332, 0.25, 0.9368], ["Sr", "2e", 0.7705, 0.25, 0.4449], ["Cl", "2e", 0.4218, 0.25, 0.1367], ["Cl", "2e", 0.4259, 0.25, 0.5764], ["Cl", "4f", 0.0153, 0.4949, 0.7257]], "relaxed_in": "r²SCAN+rVV10", "starting_structure": "a calculated one from the Alexandria database"}, "values": {"band_gap_eV": 5.44, "gap_type": "indirect", "valence_top_at": "near k = (0, 0.38, 0.5)", "conduction_bottom_at": "near k = (0.47, 0.37, 0.01)", "least_direct_gap_eV": 5.65, "least_direct_gap_at": "near k = (0.48, 0.43, −0.01)", "band_gap_with_spin_orbit_eV": 5.11, "least_direct_gap_with_spin_orbit_eV": 5.33}, "ground_state": {"method": "r²SCAN+rVV10", "program": "dft", "energy_above_hull_meV_per_atom": 54, "band_gap_eV": 4.82, "band_gap_with_spin_orbit_eV": 4.47, "magnetic_order": "none"}, "run_times": {"this_property": ["HSE06 single point with band energies, 2 runs (14 atoms): 15 s (12 k-points, bands at 4 k-points) and 23 s (18 k-points, bands at 9 k-points) on 16 vCPUs (Intel Xeon).", "HSE06+SOC single point with band energies (14 atoms, 12 k-points, bands at 4 k-points): 1.9 min on 16 vCPUs (Intel Xeon).", "Together these used 41 vCPU-minutes."]}}